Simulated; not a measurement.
{"formula": "KBC3F5", "space_group": "P2_1/c", "property": "Bader charges", "method": {"name": "r²SCAN, with Bader's analysis of the density", "program": "our DFT code", "known_error": "In our tests on over 100 crystals, our DFT code's and VASP's mean charges of an element differed by 0.01 e in the median, and by about 0.3 e at most, in perchlorates, where our DFT code's match a calculation with all the electrons."}, "notes": ["Sites are numbered by element in the order of the structure's list, and are given only where an element's atoms differ by 0.05 e or more.", "A Bader charge is not an oxidation state: in a salt it's usually smaller, and in an alloy it also counts how the atoms share the space.", "Our own script averages the atoms' charges, and gives any maximum of the density on a bond between two like atoms of a non-metal or metalloid to those atoms.", "The remaining notes are on the crystal's structure and ground state.", "The gap of a halide in r²SCAN is typically 25 to 35% too narrow, by our tests."], "values": {"mean_charges_e": {"K": 0.93, "B": 2.39, "C": 0.21, "F": -0.79}, "charges_of_unlike_sites_e": {"C1": 0.6, "C2": 0.5, "C3": 0.56, "C4": -0.47, "C5": 0.52, "C6": -0.47, "F1": -0.68, "F2": -0.67, "F3": -0.86, "F4": -0.69, "F5": -0.86, "F6": -0.86, "F7": -0.86, "F8": -0.86, "F9": -0.86, "F10": -0.68}, "mean_basin_volumes_Å3": {"K": 20.1, "B": 1.3, "C": 9.3, "F": 15.0}}, "structure": {"cell": {"a": 7.05, "b": 15.9, "c": 10.106, "beta": 117.13}, "sites": [["K", "4e", 0.1767, 0.0983, 0.4473], ["K", "4e", 0.2972, 0.7496, 0.9439], ["B", "4e", 0.288, 0.2356, 0.171], ["B", "4e", 0.393, 0.5822, 0.1801], ["C", "4e", 0.0677, 0.0611, 0.8644], ["C", "4e", 0.1109, 0.1367, 0.9407], ["C", "4e", 0.1847, 0.5085, 0.4369], ["C", "4e", 0.2687, 0.1464, 0.0858], ["C", "4e", 0.3475, 0.5004, 0.5804], ["C", "4e", 0.3985, 0.0753, 0.1573], ["F", "4e", 0.0182, 0.7012, 0.636], ["F", "4e", 0.0899, 0.5548, 0.7745], ["F", "4e", 0.0932, 0.2188, 0.6079], ["F", "4e", 0.1381, 0.584, 0.3691], ["F", "4e", 0.2413, 0.5171, 0.1543], ["F", "4e", 0.2822, 0.6587, 0.1692], ["F", "4e", 0.3378, 0.2224, 0.3217], ["F", "4e", 0.444, 0.579, 0.0598], ["F", "4e", 0.4419, 0.2098, 0.6636], ["F", "4e", 0.4513, 0.5726, 0.6417]], "relaxed_in": "r²SCAN", "starting_structure": "a measured one from the Crystallography Open Database"}, "ground_state": {"method": "r²SCAN", "program": "our DFT code", "energy_above_hull_meV_per_atom": 348, "magnetic_order": "none"}, "run_times": {"this_property": ["Our DFT code, r²SCAN single point with Bader charges (80 atoms, 40 k-points): 74 s on 16 vCPUs (Intel Xeon)."]}}